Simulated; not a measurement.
{"film": "amorphous LaAlO₃", "guest": "Mn", "method": "Plane-wave PAW DFT in our DFT code, at Γ, in fixed periodic cells with one added atom of the guest. Many starts were proposed by a learned potential, and r²SCAN found every structure here, with a cutoff of 330 eV, coarse grids and a held total spin. Energies are single points at those structures, with a free spin and the program's search for lower electronic states, in r²SCAN, r²SCAN+rVV10 and PBEsol at 570 eV, and in HSE06 and DD-PBE0 at 510 eV. (The cutoffs are smooth, and the program's warnings quote their upper ends, 10% higher.) Another method may prefer another site, spin or path than r²SCAN's. DD-PBE0 is PBE0 with 1/ε∞ of exact exchange, here 0.29. A full shell with a wide gap was tested for a magnetic state only in r²SCAN. There is no spin–orbit coupling, and no thermal or zero-point term. A cell's highest filled and lowest empty Kohn–Sham levels are given where they lie at the guest, shifted for its images, which can put them outside the gap.", "cells": "The film is modelled by 6 periodic cells, with no surface, which were chosen from 8 for a low energy and a wide gap. First the learned potential PET-MAD-S 1.6 quenched them from the melt at a median rate of about 60 K/ps, with springs to keep hot anions from pairing. r²SCAN, in an earlier build of our DFT code, then aged each by keeping whichever of over 100 local disturbances lowered it, and r²SCAN+rVV10 relaxed it to zero stress. This record uses 2 of them.", "check_against_measurements": "We found no measured energy of solution or charge level to check these against. Ten ions' bonds in silica, two silicate glasses and As₂Se₃ were a mean of 3.7% from those in X-ray absorption, and mostly too long, which missed our mark of 3%. The measured ions have compensating charges nearby, which these lack, and six are in a glass of another composition.", "known_errors": "Cells scatter by a median 0.14 eV, and in 10 trials another seed's first search moved the stablest energy by a mean of 0.15 eV (each about 6% of a typical one), and at worst by 0.65 eV. In cells four times as large, 9 energies at charge +1 moved by a mean of 0.02 eV (about 1%), 16 at +2 by 0.10 eV (2%), and 10 at higher charges by 0.25 eV (5%), and at worst by 0.53 eV. About a tenth of charged sites have a potential that is centred away from the guest, and can be further off. VASP's r²SCAN, at the same structures, differed from 21 energies of solution by a mean of 0.04 eV (1.5%). A search twice as hard found a site over 0.1 eV lower for 16 of 81 charges, and ended that much higher for 3. Real films have rarer and deeper sites, and other defects, than a few small cells do, and their density may differ.", "film_alone": {"atoms_in_a_cell": {"Al": 21, "La": 21, "O": 63}, "density_g_per_cm3": 4.99, "r²SCAN_permittivity_at_Γ_as_a_median_of_three_cells": {"static": 16.14, "optical": 3.48}, "gap_at_Γ_eV": {"r²SCAN": 4.15, "r²SCAN+rVV10": 4.06, "PBEsol": 3.61, "HSE06": 5.2, "DD-PBE0": 6.3}}, "definitions": "An energy of solution is that of moving one atom from its own crystal (Mn started in its antiferromagnetic tetragonal (γ) form, which in r²SCAN and r²SCAN+rVV10 slides to bcc, relaxed in each semilocal method on a dense mesh), or from the vacuum, to the lowest site found in a cell. Any electrons go to or from the middle of that method's gap. A real contact sets another Fermi level, and each eV higher adds the charge × 1 eV, so a negative energy needn't mean that the metal dissolves. A charge is the whole cell's, and needn't be the guest's oxidation state. Its images are corrected by Kumagai and Oba's scheme. Charges from 0 to +4 were tried. A learned potential relaxed over 100 starts in a cell, in its voids and its bonds, and at each charge r²SCAN relaxed the lowest few and some others. In cell 1 r²SCAN also started from low sites found there for Pd, W and Zn. In cell 2 r²SCAN also started from low sites found there for Ru, Mg, Ir and Ti. The guest replaces no atom, so a slow reaction with the film could end lower. A charge has values only if r²SCAN leaves no loose electron, hole or spin in the film in at least half of the cells, though the film's own bonds may take up or give a pair of electrons. A level under 0 or over the gap lies in a band. Two of the film's atoms count as bonded up to 0.33 Å over their covalent radii's sum, unless both are Si, Ge, B or P and they share two or more N, O or C neighbours. A bond is listed as broken or made only if their distance also changes by over 0.5 Å, and a metal's contacts with metals, Si or Ge aren't listed.", "stablest_charge_at_mid-gap": {"r²SCAN": "+2", "r²SCAN+rVV10": "+2", "PBEsol": "+2", "HSE06": "+2", "DD-PBE0": "+2"}, "its_mean_energy_of_solution_eV": {"from_its_crystal": {"r²SCAN": -1.08, "r²SCAN+rVV10": -1.28, "PBEsol": -0.07}, "from_the_free_atom": {"r²SCAN": -4.3, "r²SCAN+rVV10": -4.73, "PBEsol": -4.63, "HSE06": -4.11, "DD-PBE0": -4.29}}, "references'_moments_μB": {"the_free_atom": 5.0, "an_atom_of_its_crystal": {"r²SCAN": 3.7, "r²SCAN+rVV10": 3.7, "PBEsol": 0.9}}, "mean_charge_levels_over_the_valence_edge_eV": {"r²SCAN": {"+4/+3": 0.56, "+3/+2": 1.55, "+2/+1": 3.61, "+1/0": 3.68}, "r²SCAN+rVV10": {"+4/+3": 0.55, "+3/+2": 1.54, "+2/+1": 3.55, "+1/0": 3.7}, "PBEsol": {"+4/+3": 0.74, "+3/+2": 1.6, "+2/+1": 3.17, "+1/0": 3.35}, "HSE06": {"+4/+3": 0.77, "+3/+2": 1.92, "+2/0": 4.37}, "DD-PBE0": {"+4/+3": 1.24, "+3/+2": 2.44, "+2/0": 5.01}}, "methods_agree_on": {"the_stablest_charge": true, "the_sign_from_its_crystal": true, "the_sign_from_the_free_atom": true}, "by_charge": {"+1": {"mean_from_its_crystal_eV": {"r²SCAN": 0.45, "r²SCAN+rVV10": 0.25, "PBEsol": 1.29}, "mean_from_the_free_atom_eV": {"r²SCAN": -2.77, "r²SCAN+rVV10": -3.21, "PBEsol": -3.26, "HSE06": -2.17, "DD-PBE0": -2.25}, "r²SCAN_lowest_sites": {"cell 1": {"charge_correction_in_that_eV": 0.04, "film's_bonds_changed": {"broken": {"Al–O": 1, "La–O": 7}, "made": {"La–O": 11}}, "guest's_Bader_charge_e": 1.02, "cell's_moment_μB": 4.0, "guest's_Hirshfeld_moment_μB": 4.14, "atoms_within_3.6_Å_of_the_guest_xyz": "O -0.05 -1.51 -1.37; O 0.52 -0.66 1.87; O -0.32 1.94 0.84; O -2.28 0.18 -0.38; O -0.43 1.33 -2.47; Al 2.17 -1.22 1.89; Al -0.90 -3.01 -1.03; La -1.66 2.75 -0.83; La 1.84 2.46 1.33; La -1.52 -1.67 2.51; La -1.97 -0.46 -2.73; O 2.71 -2.19 0.57; O -1.77 -3.08 0.53"}, "cell 2": {"from_its_crystal_eV": 0.48, "charge_correction_in_that_eV": 0.11, "film's_bonds_changed": {"broken": {"Al–O": 2, "La–O": 9}, "made": {"Al–O": 3, "La–O": 11}}, "neighbours_Å": "O 1.90, O 1.94, O 1.99", "guest's_Bader_charge_e": 0.93, "cell's_moment_μB": 4.0, "guest's_Hirshfeld_moment_μB": 3.92, "highest_filled_level": {"over_the_film's_valence_edge_eV": 2.61, "share_on_the_guest": 0.5}, "atoms_within_3.6_Å_of_the_guest_xyz": "O 0.76 0.63 -1.62; O -1.12 1.21 1.03; O -0.84 -1.61 0.81; Al 1.63 -0.85 -2.12; O 0.90 -2.32 -1.58; Al 0.16 -2.67 1.76; La -2.27 -0.34 2.44; La -2.47 2.39 -0.34; La 0.23 2.83 1.98; O -3.29 -0.73 -0.86; La -1.36 -2.97 -1.33"}}}, "+2": {"mean_from_its_crystal_eV": {"r²SCAN": -1.08, "r²SCAN+rVV10": -1.28, "PBEsol": -0.07}, "mean_from_the_free_atom_eV": {"r²SCAN": -4.3, "r²SCAN+rVV10": -4.73, "PBEsol": -4.63, "HSE06": -4.11, "DD-PBE0": -4.29}, "r²SCAN_lowest_sites": {"cell 1": {"charge_correction_in_that_eV": 0.27, "film's_bonds_changed": {"broken": {"Al–O": 1, "La–O": 7}, "made": {"La–O": 11}}, "neighbours_Å": "O 2.03, O 2.04, O 2.08, O 2.09", "guest's_Bader_charge_e": 1.45, "cell's_moment_μB": 5.0, "guest's_Hirshfeld_moment_μB": 4.45, "highest_filled_level": {"over_the_film's_valence_edge_eV": 1.26, "share_on_the_guest": 0.6}, "atoms_within_3.6_Å_of_the_guest_xyz": "O 0.70 -0.75 1.76; O 0.19 -1.50 -1.37; O -0.06 1.92 0.82; O -2.06 0.12 -0.32; O -0.21 1.29 -2.42; La -1.44 2.78 -0.84; Al -0.66 -3.02 -1.04; Al 2.36 -1.26 1.87; La -1.77 -0.47 -2.75; La -1.29 -1.77 2.55; O -1.55 -3.09 0.51; Al -3.47 0.29 0.69; La 2.06 2.55 1.42"}, "cell 2": {"from_its_crystal_eV": -1.21, "charge_correction_in_that_eV": 0.3, "film's_bonds_changed": {"broken": {"Al–O": 4, "La–O": 9}, "made": {"Al–O": 4, "La–O": 13}}, "neighbours_Å": "O 1.97, O 2.00, O 2.00, O 2.08", "guest's_Bader_charge_e": 1.45, "cell's_moment_μB": 5.0, "guest's_Hirshfeld_moment_μB": 4.41, "highest_filled_level": {"over_the_film's_valence_edge_eV": 0.92, "share_on_the_guest": 0.6}}}}, "+3": {"mean_from_its_crystal_eV": {"r²SCAN": -0.55, "r²SCAN+rVV10": -0.78, "PBEsol": 0.13}, "mean_from_the_free_atom_eV": {"r²SCAN": -3.77, "r²SCAN+rVV10": -4.24, "PBEsol": -4.42, "HSE06": -3.43, "DD-PBE0": -3.58}, "r²SCAN_lowest_sites": {"cell 1": {"charge_correction_in_that_eV": 0.71, "film's_bonds_changed": {"broken": {"Al–O": 1, "La–O": 11}, "made": {"La–O": 13}}, "guest's_Bader_charge_e": 1.76, "cell's_moment_μB": 4.0, "guest's_Hirshfeld_moment_μB": 3.59, "highest_filled_level": {"over_the_film's_valence_edge_eV": -0.39, "share_on_the_guest": 0.52}, "lowest_empty_level": {"over_the_film's_valence_edge_eV": 2.02, "share_on_the_guest": 0.56}}, "cell 2": {"from_its_crystal_eV": -0.56, "charge_correction_in_that_eV": 0.84, "film's_bonds_changed": {"broken": {"Al–O": 1, "La–O": 17}, "made": {"Al–O": 1, "La–O": 12}}, "neighbours_Å": "O 1.85, O 1.95, O 1.96, O 1.98, O 2.03", "guest's_Bader_charge_e": 1.75, "cell's_moment_μB": 4.0, "guest's_Hirshfeld_moment_μB": 3.53, "highest_filled_level": {"over_the_film's_valence_edge_eV": 0.72, "share_on_the_guest": 0.51}, "lowest_empty_level": {"over_the_film's_valence_edge_eV": 2.63, "share_on_the_guest": 0.57}}}}, "+4": {"mean_from_its_crystal_eV": {"r²SCAN": 0.97, "r²SCAN+rVV10": 0.7, "PBEsol": 1.2}, "mean_from_the_free_atom_eV": {"r²SCAN": -2.25, "r²SCAN+rVV10": -2.75, "PBEsol": -3.35, "HSE06": -1.6, "DD-PBE0": -1.67}, "r²SCAN_lowest_sites": {"cell 1": {"charge_correction_in_that_eV": 1.38, "film's_bonds_changed": {"broken": {"Al–O": 1, "La–O": 8}, "made": {"La–O": 8}}, "neighbours_Å": "O 1.82, O 1.85, O 1.86, O 1.89, O 1.94", "guest's_Bader_charge_e": 1.93, "cell's_moment_μB": 3.0, "guest's_Hirshfeld_moment_μB": 2.67, "lowest_empty_level": {"over_the_film's_valence_edge_eV": 0.79, "share_on_the_guest": 0.57}}, "cell 2": {"from_its_crystal_eV": 0.45, "charge_correction_in_that_eV": 1.53, "film's_bonds_changed": {"broken": {"Al–O": 1, "La–O": 19}, "made": {"Al–O": 1, "La–O": 13}}, "neighbours_Å": "O 1.76, O 1.83, O 1.86, O 1.87, O 1.95", "guest's_Bader_charge_e": 1.93, "cell's_moment_μB": 3.0, "guest's_Hirshfeld_moment_μB": 2.62, "highest_filled_level": {"over_the_film's_valence_edge_eV": -0.21, "share_on_the_guest": 0.42}, "lowest_empty_level": {"over_the_film's_valence_edge_eV": 1.54, "share_on_the_guest": 0.54}, "atoms_within_3.6_Å_of_the_guest_xyz": "O -0.53 -1.67 0.08; O 1.81 0.04 -0.26; O -0.21 0.39 -1.81; O 0.28 0.84 1.65; O -1.86 0.55 0.26; Al -1.44 0.99 1.93; Al 2.78 -0.99 0.77; O 1.78 -1.77 1.96; Al -0.07 -0.72 -3.17; La -2.99 -1.59 0.50; La -2.41 1.66 -1.83; La 2.37 1.28 -2.19"}}}}, "doubts": ["Some of these results are doubtful; see the notes after them."], "notes_on_the_results": {"doubts": ["At charge +1 in cell 1, the charge may only just stay at the guest, as it didn't in the search's first look, which can have been at another site."]}, "run_times": ["the guest's starting places, by geometry alone, 2 runs: 5 s each on 4 vCPUs (AMD EPYC 9755).", "relaxations with a learned potential, and not DFT, 20 runs (106 atoms): 4 to 15 s each on one shared H100.", "relaxations at each charge, in r²SCAN at the searches' cutoff, in our DFT code, 2 runs (106 atoms): 302 to 335 s each on one H100.", "relaxations at each charge, in r²SCAN at the searches' cutoff, in our DFT code, 12 runs (106 atoms): 604 to 3,178 s each on 4 vCPUs (AMD EPYC, AMD EPYC 9755, Intel Xeon).", "relaxations of the film with the guest taken out, in r²SCAN at the searches' cutoff, in our DFT code, 6 runs (105 atoms): 281 to 1,383 s each on 4 vCPUs (AMD EPYC, AMD EPYC 9755, Intel Xeon).", "single points in r²SCAN, with the search for lower states, in our DFT code, 6 runs (105 atoms): 70 to 343 s each on 8 vCPUs (AMD EPYC 9755).", "single points in r²SCAN, then r²SCAN+rVV10, then PBEsol, with the search for lower states, in our DFT code, 12 runs (105 to 106 atoms): 85 to 440 s each on 8 vCPUs (AMD EPYC, AMD EPYC 9755, Intel Xeon).", "single points in HSE06, then DD-PBE0, with the search for lower states, in our DFT code, 2 runs (105 atoms): 16 to 19 s each on one H200.", "single points in HSE06, then DD-PBE0, with the search for lower states, in our DFT code, 10 runs (106 atoms): 29 to 59 s each on one H100.", "the free atom in r²SCAN, in our DFT code (1 atoms): 28 s on 8 vCPUs (AMD EPYC).", "the free atom in r²SCAN+rVV10, in our DFT code (1 atoms): 37 s on 8 vCPUs (AMD EPYC).", "the free atom in PBEsol, in our DFT code (1 atoms): 21 s on 8 vCPUs (AMD EPYC).", "the free atom in HSE06, in our DFT code (1 atoms): 31 s on 8 vCPUs (AMD EPYC).", "the free atom in DD-PBE0, in our DFT code (1 atoms): 38 s on 8 vCPUs (AMD EPYC 9755).", "the guest's own crystal, relaxed in r²SCAN, in our DFT code (2 atoms): 22 s on 8 vCPUs (AMD EPYC).", "the guest's own crystal, relaxed in r²SCAN+rVV10, in our DFT code (2 atoms): 30 s on 8 vCPUs (AMD EPYC).", "the guest's own crystal, relaxed in PBEsol, in our DFT code (2 atoms): 14 s on 8 vCPUs (AMD EPYC)."]}